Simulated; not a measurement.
{"formula": "YPSe3S", "space_group": "P-1", "property": "point defect", "of": {"defect": "F on Se's site", "site": ["Se", "2i", 0.0753, 0.0421, 0.7341]}, "method": {"name": "HSE06 supercell at one k-point, with the atoms held where r²SCAN+rVV10 left them after a search in PBEsol, and corrected for its size", "program": "VASP 6.6.1, with our DFT code for the band gap and the permittivities, and pydefect 0.10.1 for the correction"}, "notes": ["Only the nearest neighbours are listed, so longer bonds may be left out.", "The remaining notes are on the crystal's structure and ground state.", "The gap in r²SCAN+rVV10 is typically 20 to 30% too narrow, by our tests."], "caution": "The crystal's structure or ground state is in some doubt; see the notes after the results.", "values": {"host_band_gap_eV": 2.15, "stable_charges": [1, 0, -1], "transition_levels": [{"charges": "+1/0", "above_valence_band_eV": 0.84, "below_conduction_band_eV": 1.31}, {"charges": "0/-1", "above_valence_band_eV": 1.23, "below_conduction_band_eV": 0.92}]}, "structure": {"cell": {"a": 6.664, "b": 6.819, "c": 7.162, "alpha": 84.92, "beta": 88.39, "gamma": 80.21}, "sites": [["Y", "2i", 0.2122, 0.1963, 0.0662], ["P", "2i", 0.3076, 0.7704, 0.7986], ["Se", "2i", 0.0753, 0.0421, 0.7341], ["Se", "2i", 0.1225, 0.533, 0.7679], ["Se", "2i", 0.4276, 0.2614, 0.3846], ["S", "2i", 0.3949, 0.7772, 0.0727]], "relaxed_in": "r²SCAN+rVV10", "starting_structure": "a calculated one from the Open Quantum Materials Database"}, "ground_state": {"method": "r²SCAN+rVV10", "program": "our DFT code", "energy_above_hull_meV_per_atom": 15, "magnetic_order": "none"}, "notes_on_the_results": {"notes": ["Charges from +1 to −1 were calculated, in a supercell of 48 atoms whose images lie 11.0 Å apart. There, at one mean-value k-point, away from Γ, VASP relaxed twelve defect structures with PBEsol, and then, with r²SCAN+rVV10, the best at each charge that the defect held. A relaxation stops, often at its first step in the second functional, once it is predicted to gain under 4 meV more in the first or 8 meV in the second, and that gain is counted. One that runs out of steps may have up to 50 meV left. The size correction (after Kumagai and Oba) uses a static permittivity of 5.5 to 10.8 by axis. Of three sites it is on the one that is lowest at a charge of +1, by 0.19 and 0.21 eV in PBEsol. Its other charges were started only there, and on another site its levels may differ.", "VASP then ran HSE06 on three of the defect's structures and on the perfect cell, with the atoms held. Those are the states that were stable in r²SCAN or might become so, and the hybrid hasn't tested any other charge. The valence-band top is the perfect cell's highest level, moved by r²SCAN's step from its k-point to the true top, and the gap of 2.1 eV is HSE06's by our DFT code.", "As the Fermi level rises through the gap, the defect's charge goes from +1 to 0, then −1. (+1/0) lies 0.84 eV above the valence-band top and 1.31 eV below the conduction-band bottom. (0/−1) lies 1.23 eV above the valence-band top and 0.92 eV below the conduction-band bottom.", "Counting from the valence-band top, the study from r²SCAN+rVV10's energies, in the same gap, has (+1/0) at 0.82 eV; (0/−1) at 1.20 eV.", "At a charge of +1, it has 2 Y at 2.19 to 2.23 Å, where Se had 1 P at 2.23 Å and 2 Y at 2.91 to 2.98 Å (of which 1 P is now 2.95 Å away), and lies 0.8 Å off the site. At a charge of 0, with one unpaired electron and 64% of the atoms' spin on one P and one Se, it has 2 Y at 2.19 to 2.22 Å, where Se had 1 P at 2.23 Å and 2 Y at 2.91 to 2.98 Å (of which 1 P is now 2.80 Å away), and lies 0.9 Å off the site. At a charge of −1, it has 2 Y at 2.18 Å, where Se had 1 P at 2.23 Å and 2 Y at 2.91 to 2.98 Å (of which 1 P is now 2.78 Å away), and lies 1.0 Å off the site.", "The remaining notes are on the crystal's structure and ground state.", "Another structure of this formula, one from OQMD in space group P-1 too but with its atoms arranged differently, lies 13 meV per atom below the crystal."], "on_the_method": {"known_error": "Twenty donors' levels were 0.13 eV from measured ones on average, but the eight deeper than 0.1 eV were 0.3 off and the worst 1.2."}}, "run_times": {"this_property": ["Our DFT code, r²SCAN single point (12 atoms, 36 k-points): 11 s on 4 vCPUs (AMD EPYC).", "Our DFT code, r²SCAN single point (12 atoms, 140 k-points): 12 s on 16 vCPUs (AMD EPYC).", "Our DFT code, r²SCAN single point with band energies, 2 runs (12 atoms, 36 k-points): 9 s (bands at 66 k-points) and 17 s (bands at 126 k-points) on 16 vCPUs (AMD EPYC).", "Our DFT code, r²SCAN single point with band energies, 3 runs (12 atoms): from 16 s (60 k-points, bands at 4 k-points) to 18 s (36 k-points, bands at 15 k-points) on 4 vCPUs (AMD EPYC), summing to 51 s.", "Our DFT code, HSE06 single point with band energies (12 atoms, 36 k-points, bands at 5 k-points): 3.5 min on 16 vCPUs (AMD EPYC).", "Our DFT code, r²SCAN DFPT Γ-point phonons, permittivity and Born charges with their ground state (12 atoms, 48 k-points, further k-points of its own for the field's response): 71 s on 16 vCPUs (Intel Xeon).", "pydefect, finite-size charge corrections, 13 runs: 2 to 3 s each on 4 vCPUs (AMD EPYC), summing to 38 s.", "Its runs, timed or not, include those on the perfect crystal, and the semilocal search for the defect's structures."]}}